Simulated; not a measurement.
{"formula": "Sc4GeC2", "space_group": "Cmcm", "property": "Bader charges", "method": {"name": "r²SCAN, with Bader's analysis of the density", "program": "our DFT code", "known_error": "In our tests on over 100 crystals, our DFT code's and VASP's mean charges of an element differed by 0.01 e in the median, and by about 0.3 e at most, in perchlorates, where our DFT code's match a calculation with all the electrons."}, "notes": ["Sites are numbered by element in the order of the structure's list, and are given only where an element's atoms differ by 0.05 e or more.", "A Bader charge is not an oxidation state: in a salt it's usually smaller, and in an alloy it also counts how the atoms share the space.", "Our own script averages the atoms' charges, and gives any maximum of the density on a bond between two like atoms of a non-metal or metalloid to those atoms.", "Electrons between the atoms, as in an electride, count as an atom's unless the density has a maximum there.", "The remaining notes are on the crystal's structure and ground state.", "r²SCAN can give a metal moments that are too large, or that the real one lacks, and can choose the wrong order."], "values": {"mean_charges_e": {"Sc": 1.59, "Ge": -1.91, "C": -2.22}, "charges_of_unlike_sites_e": {"Sc1": 1.76, "Sc2": 1.42, "Sc3": 1.59}, "mean_basin_volumes_Å3": {"Sc": 11.3, "Ge": 31.1, "C": 18.7}}, "structure": {"cell": {"a": 3.404, "b": 11.342, "c": 11.8}, "sites": [["Sc", "4a", 0, 0, 0], ["Sc", "4c", 0, 0.425, 0.25], ["Sc", "8f", 0, 0.2617, 0.6031], ["Ge", "4c", 0, 0.1129, 0.25], ["C", "8f", 0, 0.365, 0.0603]], "relaxed_in": "r²SCAN", "starting_structure": "a calculated one from the Alexandria database"}, "ground_state": {"method": "r²SCAN", "program": "our DFT code", "energy_above_hull_meV_per_atom": 40, "magnetic_order": "ferromagnetic", "kind_of_order_is_decided_in_this_method": false}, "run_times": {"this_property": ["Our DFT code, r²SCAN single point with Bader charges (14 atoms, 450 k-points, spin-polarised): 41 s on 16 vCPUs (AMD EPYC)."]}}